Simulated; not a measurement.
{"formula": "Li2PuMo2O10", "space_group": "P-1", "property": "magnetic ordering temperature, exchange couplings and magnons", "method": {"name": "r²SCAN+U (U = 1 eV on Pu and 2.7 eV on Mo) fit to collinear orders' energies, with a classical Monte Carlo", "program": "The DFT code and UppASD 6.0.2", "known_error": "Our tests had too few crystals with such spins to give its error."}, "notes": ["These values belong to the calculated collinear order, which may well not be the real one, and another order would have others.", "The couplings are from the energies of collinear orders, with the relaxed crystal held. 14 runs were made, in cells of up to 30 atoms. The k-meshes have 24 points.", "The Curie–Weiss temperature is much rougher than an ordering temperature, and can have the wrong sign where couplings compete.", "With the same couplings, quantum spins S would have mean-field and Curie–Weiss temperatures (S + 1)/S times as large as these classical ones.", "With a U the couplings and magnons may still be too strong. Classical spins order too low, which can hide that in the temperature.", "The remaining notes are on the crystal's structure and ground state.", "With spin–orbit coupling a gap in r²SCAN+U is usually too narrow, so it needn't be nearer the real one than the gap without.", "r²SCAN+U can choose the wrong magnetic order, or give one to a crystal that really has none."], "caution": "The crystal's structure or ground state is in some doubt; see the notes after the results.", "values": {"curie_temperature_K": null}, "structure": {"cell": {"a": 5.354, "b": 5.729, "c": 8.326, "alpha": 107.53, "beta": 100.7, "gamma": 104.6}, "sites": [["Li", "2i", 0.4761, 0.2174, 0.4358], ["Pu", "1a", 0, 0, 0], ["Mo", "2i", 0.0812, 0.3449, 0.6957], ["O", "2i", 0.0122, 0.6192, 0.8217], ["O", "2i", 0.2133, 0.2055, 0.8432], ["O", "2i", 0.2215, 0.8806, 0.455], ["O", "2i", 0.3091, 0.4436, 0.5838], ["O", "2i", 0.3013, 0.0475, 0.1518]], "relaxed_in": "r²SCAN+U (U = 1 eV on Pu and 2.7 eV on Mo)", "starting_structure": "a guess, made by putting other elements into another crystal's structure, and relaxing or resizing it with learned potentials"}, "ground_state": {"method": "r²SCAN+U", "program": "dft", "energy_above_hull_meV_per_atom": 7, "magnetic_order": "ferromagnetic", "kind_of_order_is_decided_in_this_method": false}, "notes_on_the_results": {"notes": ["Because of the f moments of Pu, none of the figures below is given as a value.", "They are fitted to E = −Σ J e·e over pairs of unit vectors, so a positive J favours parallel spins. There are 7 couplings, out to 9.0 Å, which take in those of longer bonds. The fit has no separate term for one bond within that reach, at 8.77 Å, so its coupling is either missing or taken in by others. They have as many terms as there are energies, so nothing tests the fit. The spins are Pu 2.0 μB, by the orders' net moments. Spin–orbit coupling is left out, and the functional describes the f moments of Pu badly, so what follows may be far from the truth.", "The chief couplings in meV, each with the first atom's number of such neighbours: Pu–Pu +0.01 (2 at 5.35 Å), +0.05 (2 at 5.73 Å), 0.00 (2 at 6.78 Å), 0.00 (2 at 8.33 Å), 0.00 (2 at 8.37 Å), 0.00 (2 at 8.57 Å), 0.00 (2 at 9.02 Å).", "All of one atom's couplings add up to: Pu +0.13 meV.", "In the model this order is stable against every small turn, so no spiral, canting or other order lies lower.", "In a classical Monte Carlo (UppASD) it orders at 0.24 K, against 0.50 K in mean field. The Curie–Weiss temperature is +0.50 K for these classical spins.", "Magnons, by UppASD's linear spin-wave theory without anisotropy: their band is 0.26 meV wide, and the stiffness D of ħω = Dq² is 0.39 meV Å², the geometric mean of three principal values that run from 0.11 to 1.8. That is an exchange stiffness A of 0.00 pJ/m.", "The remaining notes are on the crystal's structure and ground state.", "The ground state's moments on plutonium are the spins alone, without the orbital moments that spin–orbit coupling brings. The real moments on plutonium, and their order, may be quite different, or they may vanish.", "The magnetic order is undecided, since the lowest states are too close to rank with confidence."]}, "run_times": {"this_property": ["r²SCAN+U single point, 14 runs (30 atoms, 24 k-points, spin-polarised): 31 to 73 s each on 16 vCPUs (Intel Xeon), summing to 11 min.", "UppASD, classical Heisenberg Monte Carlo temperature scan with the model's ground state and spin waves (1 spin and 7 couplings per cell, supercells of some thousands of spins): 29 s on 16 vCPUs (Intel Xeon).", "Together these used 3.0 vCPU-hours."]}}